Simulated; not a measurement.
{"formula": "HfZr3S6", "space_group": "C2/m", "property": "optical response and colour of a metal", "method": {"name": "r²SCAN", "program": "dft", "known_error": "In our tests on 21 metals, its reflectance near 633 nm missed the measured one by 4 percentage points in the median, but by 19 to 28 in copper, TiN and AuAl₂, and in an earlier test by 38 in VN."}, "notes": ["The spectrum is that of independent particles, without local fields or spin–orbit coupling. The free electrons' damping isn't calculated, but taken as 0.1 eV. The transitions between bands are smeared by 0.1 eV, and their lifetimes, which would smooth peaks and dips, are left out.", "A reflectance is a flat surface's at normal incidence, and the colour is that of its mirror reflection in daylight. They and ε are means over polarisations. The film is free-standing and has that mean ε, and the sunlight is AM1.5G. The sphere is far smaller than the wavelength, and a value for a range is a mean over photon energy.", "The lowest plasmon is taken as the first energy at which ε₁ rises through zero with an ε₂ under 2, or under 5 if that zero is sharp. The strongest peak of energy loss can lie far higher. Over 8 eV ε₁ often grazes zero, so the plasmon can be many eV wide, and another zero could have counted. Its energy hasn't been tested against measurement."], "structure": {"cell": {"a": 6.264, "b": 10.83, "c": 6.332, "beta": 109.03}, "sites": [["Hf", "2a", 0, 0, 0], ["Zr", "2d", 0, 0.5, 0.5], ["Zr", "4h", 0, 0.1769, 0.5], ["S", "4i", 0.247, 0, 0.7483], ["S", "8j", 0.2468, 0.167, 0.2363]], "relaxed_in": "r²SCAN", "starting_structure": "a calculated one, made by putting other elements into a structure from the Materials Project or the Crystallography Open Database and relaxing it with the learned potential PET-OMat"}, "values": {"unscreened_plasma_energy_of_free_electrons_eV": 3.91, "least_unscreened_plasma_energy_over_polarisations_eV": 3.14, "polarisation_of_plasmon_and_onset": "in the direction in which the crystal conducts best", "lowest_plasmon_eV": 20.17, "interband_onset_eV": null, "reflectance_percent": {"450 nm": 21, "550 nm": 27, "633 nm": 43, "650 nm": 46}, "permittivity_at_633_nm": {"ε1": -1.9, "ε2": 6.2}, "interband_ε2": {"0.5 eV": 5.1, "0.75 eV": 8.2, "1 eV": 17, "1.25 eV": 15, "1.5 eV": 14, "2 eV": 5.5, "3 eV": 5.0, "5 eV": 8.1}, "plasmonic_quality_−ε1/ε2_at_633_nm": 0.31, "colour_CIELAB": {"L*": 61, "a*": 12, "b*": 14, "C*": 18}, "sunlight_absorbed_by_an_opaque_piece_percent": 55, "daylight_through_a_10_nm_film_percent": 63, "width_of_hyperbolic_range_eV": 0.02, "absorption_of_a_small_sphere_in_water_um2_per_um3": {"400 to 700 nm": 25, "700 to 1350 nm": 11}, "mean_interband_ε2_from_800_to_2500_nm": 12}, "ground_state": {"method": "r²SCAN", "program": "dft", "energy_above_hull_meV_per_atom": 6, "magnetic_order": "none"}, "notes_on_the_results": {"notes": ["The free electrons' plasma energy is 3.91 eV (4.4 at 36° from a, 4.1 along b and 3.1 at 17° from c). The plasmon is given for light polarised in the direction in which the crystal conducts best. That polarisation's ε₁ first rises through zero at 2.24 eV, but with an ε₂ of 4.2 that is too damped to count as a plasmon. With such a loss a zero counts only if its width is under a fifth of its energy, and this one's width is 0.84 eV. The lowest zero that is sharp, or has little loss, is the plasmon at 20.17 eV.", "Up to 8 eV, the mean ε₂ of the transitions between bands has local peaks of 18 at 1.0 eV and 9.2 at 5.2 eV. For light polarised in the direction in which the crystal conducts best, the ε₂ of the transitions between bands is already over 1 at 0.3 eV, the lowest energy that is looked at, so no onset is given. A clear window, in which it stays under 1 just above the plasmon, is looked for only where the plasmon lies under 5 eV.", "At 633 nm, by axis, ε is −4.7 + 5.8i along b, −2.6 + 6.4i nearly perpendicular to the bc plane and 1.5 + 6.3i at 8° from c. Depending on the polarisation, the reflectance runs from 33 to 56%, a contrast of 23 points.", "Between 0.5 and 5 eV, a small sphere of it in water absorbs with its most prominent peak at 2.10 eV, where its cross-section for each volume is 34 μm² per μm³ and ε is −2.5 + 4.6i for the polarisation that absorbs most. The sphere's plasmon needs ε₁ near −3.5 and a small ε₂.", "From 0.62 eV to 2.30 eV, ε₁ is negative for one polarisation and positive for another, and that is the widest of several such stretches. But to count as hyperbolic it has to be larger in size than ε₂ in both, and no such range is 0.05 eV wide. Within that stretch it comes nearest at 0.72 eV, where ε is −27 + 7.7i at 50° from c and 17 + 16i at 31° from a."]}, "run_times": {"this_property": ["r²SCAN single point with independent-particle optics (10 atoms, 288 k-points, 144-point k-mesh for the optics, 129 bands, k·p interpolation between the k-points): 1.8 min on 4 vCPUs (AMD EPYC)."]}}